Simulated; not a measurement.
{"formula": "NaPb2LaI8", "space_group": "P2/m", "property": "electric field gradients and quadrupole couplings", "method": {"name": "r²SCAN+rVV10", "program": "dft", "known_error": "In our tests on 74 crystals, 83 quadrupole couplings of various elements lay typically 10% from the measured ones, and within 25% four times in five, though small ones can be far off."}, "notes": ["The gradients are for atoms at rest. Vzz is the tensor's principal value of largest size. A coupling is the size of eQVzz/h, for the isotope's tabulated quadrupole moment Q (Stone, IAEA, INDC(NDS)-0833, 2021). A site's number counts its element's sites in the structure's order.", "Spin–orbit coupling is left out, which can move the gradients at and beside Pb and I. In our tests it moved some heavy elements' by next to nothing, and Bi's in Bi₂Se₃ by over half.", "We haven't compared a gradient at Pb with measurement, so the known error doesn't cover it.", "The remaining notes are on the crystal's structure and ground state.", "Without spin–orbit coupling, the gap in r²SCAN+rVV10 of a halide of Tl or Pb is typically about 10% too narrow.", "With spin–orbit coupling a gap in r²SCAN+rVV10 is usually too narrow, so it needn't be nearer the real one than the gap without."], "caution": "Some of these results are doubtful; see the notes after them.", "structure": {"cell": {"a": 7.201, "b": 9.278, "c": 7.741, "beta": 90.47}, "sites": [["Na", "1a", 0, 0, 0], ["Pb", "2l", 0.5, 0.2393, 0.5], ["La", "1b", 0, 0.5, 0], ["I", "2m", 0.2439, 0, 0.6546], ["I", "2n", 0.2379, 0.5, 0.6558], ["I", "4o", 0.2531, 0.2499, 0.1495]], "relaxed_in": "r²SCAN+rVV10", "starting_structure": "a calculated one from the Alexandria database"}, "values": {"sites": {"Na": {"Vzz_1e21_V_per_m2": 0.198, "asymmetry": 0.01, "isotope": "23Na", "quadrupole_coupling_size_MHz": 0.499, "highest_NQR_line_MHz": 0.25}, "Pb": {"Vzz_1e21_V_per_m2": 6.98, "asymmetry": 0.36}, "La": {"Vzz_1e21_V_per_m2": -1.69, "asymmetry": 0.97, "isotope": "139La", "quadrupole_coupling_size_MHz": 8.42, "highest_NQR_line_MHz": 1.62}, "I1": {"Vzz_1e21_V_per_m2": -28.9, "asymmetry": 0.15, "Vzz_axis": "at 88° to its shortest bond (to Pb)", "isotope": "127I", "quadrupole_coupling_size_MHz": 480, "highest_NQR_line_MHz": 143}, "I2": {"Vzz_1e21_V_per_m2": -20.8, "asymmetry": 0.44, "Vzz_axis": "at 77° to its shortest bond (to La)", "isotope": "127I", "quadrupole_coupling_size_MHz": 346, "highest_NQR_line_MHz": 100}, "I3": {"Vzz_1e21_V_per_m2": 20.6, "asymmetry": 0.66, "Vzz_axis": "towards a neighbouring Pb", "isotope": "127I", "quadrupole_coupling_size_MHz": 342, "highest_NQR_line_MHz": 95.7}}}, "ground_state": {"method": "r²SCAN+rVV10", "program": "dft", "energy_above_hull_meV_per_atom": 56, "magnetic_order": "none"}, "notes_on_the_results": {"notes": ["By Löwdin's projections, I1's p orbital along the axis of Vzz holds 1.93 electrons, and the two across it 1.71 each on average; I2's p orbital along the axis of Vzz holds 1.89 electrons, and the two across it 1.72 each on average; I3's p orbital along the axis of Vzz holds 1.67 electrons, and the two across it 1.86 each on average. These counts move charge from anions to cations, so they compare only between sites with like neighbours, and to about 0.03 electron. In our tests such counts followed large changes of a gradient, but not always those of about 10%.", "Where the asymmetry is near 1, Vzz's sign and axis say little."]}, "run_times": {"this_property": ["r²SCAN+rVV10 single point with electric field gradients (12 atoms, 72 k-points): 18 s on 16 vCPUs (Intel Xeon).", "r²SCAN+rVV10 single point (12 atoms, 72 k-points): 22 s on 16 vCPUs (Intel Xeon).", "Together these used 11 vCPU-minutes."]}}